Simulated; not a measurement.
{"material": "PbI₂ on arsenene", "family": "stacked monolayers of unlike semiconductors", "design": {"first": "arsenene", "second": "PbI2"}, "what": "The band offsets of one monolayer on another. The barrier for an electron is the second sheet's conduction edge less the first's, and for a hole the first's valence edge less the second's. Where a sheet's two faces are of different elements, the one named last faces the other sheet. A polar sheet's free structure may be given either way up. No sheet's stability was tested. Structures are Cartesian, in Å.", "method": "The programs are VASP 6.6.1 (our patched build r9) and our DFT code, both without spin polarisation. Each free sheet is relaxed in r²SCAN+rVV10 in VASP, within its structure type, after a rough relaxation in PBEsol. Its band edges against the vacuum are from HSE06 in VASP, plus a shift by spin–orbit coupling. Its r²SCAN edges, which are given for comparison, are also VASP's, without the coupling. For arsenene, the spin–orbit shift is from r²SCAN in VASP. For PbI₂, the spin–orbit shift is the difference between HSE06's bands with and without the coupling, in our DFT code. That sheet's bands are then interpolated onto a finer k-mesh, with the help of r²SCAN's bands with the coupling, also from our DFT code. A slightly strained common cell gives the spacing, the binding and the dipole that joining makes, which is added to the offsets. The stack is relaxed in r²SCAN+rVV10 in VASP, with no dipole correction. Its binding and dipole are from single points in r²SCAN+rVV10 in our DFT code, with a dipole correction and without spin–orbit coupling. The common cell stands for a twisted or incommensurate stack, on which the spacing and binding depend. The sheets' mixing of states and screening of each other are left out, as are excitons, and an alloy is one ordered cell. The check against measurements used only VASP, with spin–orbit shifts from r²SCAN, so the steps in our DFT code are untested against measurement.", "check_against_measurements": {"summary": "No barrier for electrons was scored against a measurement in this family. Five between dichalcogenides of Mo, W or Pt were missed by 0.07 eV on average (Baranowski 2017, Li 2021, Catanzaro 2023, Zhao 2024, Zhang 2025). The one that was found for another sheet, from MoS₂ into BN, is converted from two measurements for holes that disagree (Xing 2020, Huberich 2026), and the calculation is 1.3 eV under their mean. The barrier for holes failed its check, mostly through doubtful measurements that it missed by up to 2.8 eV, as from WSe₂ into SnS₂ (Zribi 2019). It was 0.4 to 0.5 eV too small into BN from three dichalcogenides (Ulstrup 2019, Sushko 2020, Magorrian 2022), and 0.4 too large from MoSe₂ into PbI₂ (Xiao 2020). From WS₂ into GaS it is 0.97 eV, against 0.58 for stoichiometric GaS and 0.92 for a sulphur-poor film (Lu 2021). The least change below is a guess from those misses. No binding energy was checked.", "properties": {"barrier for electrons": {"bar": "unchecked", "least_change_taken_as_resolved": "0.6 eV"}}, "failed": {"barrier for holes": "an error in a change of 1.12 eV, against a bar of 0.35 and 1.07 for predicting no change, mostly through three doubtful measurements among nine"}}, "first": {"name": "arsenene", "formula": "As", "structure_type": "a buckled honeycomb", "edges_against_the_facing_vacuum_eV": {"r2SCAN": {"valence": -5.662, "conduction": -3.724}, "HSE06": {"valence": -5.839, "conduction": -3.596}, "HSE06_with_spin_orbit_shift": {"valence": -5.713, "conduction": -3.596}}, "edges_in_this_cell's_zone": ["Γ", "0.68 Å⁻¹ from Γ"], "gap_eV": 2.117, "least_direct_gap_eV": 2.726, "vacuum_rise_from_far_to_facing_side_eV": 0.0, "before_relaxing": {"symbols": ["As", "As"], "cell": [[3.5224, 0.0, 0.0], [-1.7612, 3.050488, 0.0], [0.0, 0.0, 15.236379]], "positions": [[0.0, 0.0, 7.0], [0.0, 2.033659, 8.236379]]}, "relaxed": {"symbols": ["As", "As"], "cell": [[3.564019, 0.0, 0.0], [-1.78201, 3.086531, 0.0], [0.0, 0.0, 15.377451]], "positions": [[0.0, 0.0, 7.0], [0.0, 2.057687, 8.377451]]}}, "second": {"name": "PbI2", "formula": "PbI2", "structure_type": "octahedra, like CdI₂", "edges_against_the_facing_vacuum_eV": {"r2SCAN": {"valence": -6.648, "conduction": -3.652}, "HSE06": {"valence": -6.923, "conduction": -3.611}, "HSE06_with_spin_orbit_shift": {"valence": -6.747, "conduction": -4.297}}, "edges_in_this_cell's_zone": ["0.29 Å⁻¹ from Γ", "Γ"], "gap_eV": 2.45, "least_direct_gap_eV": 2.702, "vacuum_rise_from_far_to_facing_side_eV": 0.0, "before_relaxing": {"symbols": ["I", "Pb", "I"], "cell": [[4.4902, 0.0, 0.0], [-2.2451, 3.888627, 0.0], [0.0, 0.0, 17.543427]], "positions": [[0.0, 2.592418, 7.0], [0.0, 0.0, 8.771713], [2.2451, 1.296209, 10.543427]]}, "relaxed": {"symbols": ["I", "Pb", "I"], "cell": [[4.564774, 0.0, 0.0], [-2.282387, 3.95321, 0.0], [0.0, 0.0, 17.767776]], "positions": [[-0.0, 2.635473, 7.0], [-0.0, 0.0, 8.883888], [2.282387, 1.317737, 10.767776]]}}, "alignment": "type II, with electrons in PbI₂ and holes in arsenene, 1.36 eV apart", "barriers_from_first_into_second_eV": {"electron": -0.758, "hole": 1.091}, "stack": {"principal_strains": [[-0.0158, -0.0158], [0.0166, 0.0166]], "spacing_A": 3.762, "rigid_binding_meV_per_A2": 9.45, "rise_of_second_sheet_by_the_dipole_eV": -0.057, "before_relaxing": {"symbols": ["As", "As", "As", "As", "As", "As", "As", "As", "As", "As", "As", "As", "As", "As", "I", "Pb", "I", "I", "Pb", "I", "I", "Pb", "I", "I", "Pb", "I"], "cell": [[9.28074, 0.0, 0.0], [-4.640369, 8.037357, 0.0], [0.0, 0.0, 22.673227]], "positions": [[5.96619, 1.148194, 7.0], [3.97746, 0.765463, 8.377451], [5.30328, 4.592775, 7.0], [3.314551, 4.210044, 8.377451], [2.65164, 2.296388, 7.0], [0.66291, 1.913657, 8.377451], [0.0, 0.0, 7.0], [2.651641, 7.654626, 8.377451], [1.988731, 5.740969, 7.0], [1e-06, 5.358238, 8.377451], [-0.66291, 3.444581, 7.0], [6.6291, 3.061851, 8.377451], [-1.325819, 6.889163, 7.0], [-3.314549, 6.506432, 8.377451], [0.31, 2.849119, 15.673227], [-2.010184, 4.188678, 13.789339], [7.270555, 1.509559, 11.905451], [4.95037, 2.849119, 15.673227], [2.630185, 4.188678, 13.789339], [2.630185, 1.509559, 11.905451], [-2.010184, 6.867797, 15.673227], [0.31, 0.17, 13.789339], [4.950371, 5.528238, 11.905451], [2.630185, 6.867797, 15.673227], [4.95037, 0.17, 13.789339], [0.310001, 5.528238, 11.905451]]}, "relaxed": {"symbols": ["As", "As", "As", "As", "As", "As", "As", "As", "As", "As", "As", "As", "As", "As", "I", "Pb", "I", "I", "Pb", "I", "I", "Pb", "I", "I", "Pb", "I"], "cell": [[9.28074, 0.0, 0.0], [-4.640369, 8.037357, 0.0], [0.0, 0.0, 22.87336]], "positions": [[5.969273, 1.148717, 7.017691], [3.984161, 0.761271, 8.407687], [5.30054, 4.594684, 7.0184], [3.311246, 4.20792, 8.414458], [2.651775, 2.295477, 7.02166], [0.658827, 1.914911, 8.411182], [-0.001169, 0.00142, 7.013616], [2.651865, 7.648851, 8.410572], [1.991883, 5.737673, 7.009764], [-0.004618, 5.356454, 8.386483], [-0.667093, 3.439798, 7.005539], [6.627116, 3.068576, 8.40957], [-1.324715, 6.893175, 7.0], [-3.307661, 6.51219, 8.40347], [0.308968, 2.847957, 15.873232], [-2.011068, 4.187482, 14.024674], [7.272533, 1.509016, 12.162029], [4.951636, 2.849518, 15.873359], [2.630916, 4.189469, 14.023571], [2.627379, 1.512001, 12.163202], [-2.009853, 6.86848, 15.872916], [0.30928, 0.171457, 14.022571], [4.946155, 5.523374, 12.164759], [2.631041, 6.868448, 15.87336], [4.950649, 0.169126, 14.024243], [0.315014, 5.531718, 12.18462]]}}, "run_times": ["HSE06 bands of a free sheet in our DFT code, on 12×12 k-points (3 atoms): 80 s on 16 vCPUs (Intel Xeon).", "HSE06 bands of a free sheet with spin–orbit coupling in our DFT code, on 12×12 k-points (3 atoms): 552 s on 16 vCPUs (Intel Xeon).", "r²SCAN bands of a free sheet with spin–orbit coupling in our DFT code, on 24×24 k-points (3 atoms): 36 s on 16 vCPUs (Intel Xeon).", "single point in r²SCAN+rVV10, in our DFT code, 3 runs (12 to 26 atoms): 13 to 23 s each on 8 vCPUs (AMD EPYC, Intel Xeon)."]}